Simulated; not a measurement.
{"film": "amorphous In–Zn oxide (In:Zn = 2:1)", "defect": "none", "method": "Plane-wave PAW DFT in VASP 6.6.1, with the potentials In_d, Ga_d_GW, Zn, O and H, at 450 eV, in a periodic amorphous cell of about 72 metal atoms, made self-consistent at the one k-point (¼, ¼, ¼). Each run begins with a rough one in PBEsol, which in a charged cell gives a BRMIX warning, as it starts from neutral atoms. Every run is a single point at a structure that r²SCAN relaxed in our DFT code, in a cell that a learned potential had quenched. r²SCAN and LAK are meta-GGAs, and HSE06 is a screened hybrid. A quadrupole coupling, as NMR sees it, is C_Q = eQV_zz/h, where V_zz is the largest principal value in size of the electric field gradient at the nucleus, with the atoms at rest and no spin. η is that tensor's asymmetry, from 0 to 1, and near 1 the sign of C_Q means little. Q is 2.85783 for ²H, −25.58 for ¹⁷O, 772 for ¹¹⁵In, 107 for ⁷¹Ga and 122 for ⁶⁷Zn, in mb (Pyykkö, Mol. Phys. 116, 1328, 2018), the last good to 8%. The cores are frozen, so their polarisation is left out. Semicore r²SCAN frees the s and p shells under the metals' d shells, with their _sv_GW potentials at 520 eV. In, Ga and Zn count as bonded to O within 2.65, 2.35 and 2.5 Å, and to H within 2.45, 2.2 and 2.25, and H to O within 1.3.", "film's_making": "The film is modelled by 8 cubic, periodic and stoichiometric cells of 168 atoms, with no surface and no hydrogen of their own. A learned potential cooled each from a melt, at 30 K/ps from 1,900 to 700 K, at no pressure. Most compositions were cooled more slowly, but those like this one then tend to crystallise. r²SCAN relaxed the cells to zero pressure, though a cube keeps a shear stress of about 1 GPa, and aged them: it put a vacancy (neutral, and +2) or a proton at each O, or a hydride beside each metal atom, relaxed, undid that and relaxed again, and kept any form that was over 0.04 eV lower with no O–O or metal–metal bond. A wider search can still find lower ones. A sputtered or ALD film isn't made so, and its structure may differ.", "known_errors": "Against PySCF's r²SCAN with all electrons in 11 small molecules, the gradients at In, Ga and Zn were on average 10 to 12% too small with the usual potentials, and 2 to 4% with semicore ones, which free the next s and p shells. With either they were about 4% too small at O, and 3% too large at H. In four cells of amorphous InGaZnO₄, semicore potentials raised In's by 10%, Ga's by 9% and Zn's by 4%. No value here is corrected for that. In five defects' cells with the usual potentials, a cutoff of 600 eV or four k-points moved an element's in r²SCAN by under 1% on average. No larger cell was tried, and no second code has repeated a film.", "lab_check": "Against seven measured couplings of Zn, Ga and O in crystalline oxides and hydroxides, r²SCAN's median miss was 20%, which misses our bar of 15%, LAK's 20% and HSE06's 18%. r²SCAN's were 20 to 26% too small at three Ga, 43% at the one Zn, and up to 17% too large at three O. With semicore potentials, which we tried afterwards, its median miss was 18%. We found none at In or H, or in a film.", "series": "Quadrupole couplings: perfect cells of amorphous In–Zn oxide (In:Zn = 2:1)", "cell": {"name": "cell 4", "atoms": "In48 Zn24 O96", "side_Å": 13.02, "film's_density_g/cm³": 6.48}, "¹¹⁵In": {"columns": "the atom (and its neighbours), its shortest and longest bonds in Å, C_Q in MHz in r²SCAN, LAK, HSE06 and semicore r²SCAN, and η in r²SCAN", "rows": ["0 (6 O) 2.12 2.26 125 124 133 126 0.33", "1 (7 O) 2.15 2.50 134 134 141 151 0.54", "2 (5 O) 2.02 2.22 -214 -212 -225 -226 0.72", "3 (4 O) 2.06 2.15 193 190 204 210 0.21", "4 (5 O) 2.07 2.16 188 187 200 221 0.17", "5 (5 O) 2.07 2.20 188 185 201 214 0.89", "6 (5 O) 2.05 2.28 269 265 281 305 0.34", "7 (6 O) 2.11 2.33 84 82 87 91 0.18", "8 (5 O) 2.05 2.18 -138 -137 -144 -150 0.56", "9 (5 O) 2.12 2.22 247 244 265 274 0.47", "10 (5 O) 2.06 2.28 -196 -194 -211 -215 0.99", "11 (6 O) 2.10 2.64 136 134 145 150 0.88", "12 (6 O) 2.11 2.32 -187 -186 -196 -203 0.48", "13 (6 O) 2.13 2.27 192 189 202 209 0.36", "14 (6 O) 2.11 2.27 172 168 181 191 0.48", "15 (6 O) 2.08 2.41 235 232 250 267 0.19", "16 (6 O) 2.03 2.59 -351 -349 -369 -360 0.58", "17 (5 O) 2.09 2.17 247 242 258 272 0.19", "18 (4 O) 2.05 2.17 -287 -284 -304 -313 0.51", "19 (6 O) 2.11 2.43 213 210 221 219 0.56", "20 (5 O) 2.04 2.24 -235 -232 -251 251 0.96", "21 (6 O) 2.16 2.33 -71 -70 -74 -89 0.69", "22 (6 O) 2.14 2.26 114 113 122 128 0.86", "23 (5 O) 2.10 2.16 144 142 153 163 0.88", "24 (6 O) 2.12 2.22 145 144 153 158 0.84", "25 (5 O) 2.01 2.30 -306 -304 -325 -320 0.62", "26 (5 O) 2.06 2.24 346 344 363 388 0.30", "27 (5 O) 2.08 2.24 323 321 340 343 0.12", "28 (6 O) 2.12 2.28 134 131 142 142 0.51", "29 (5 O) 2.07 2.26 234 230 248 268 0.94", "30 (5 O) 2.04 2.18 282 279 299 311 0.58", "31 (6 O) 2.17 2.33 -150 -148 -158 -166 0.26", "32 (5 O) 2.06 2.38 -316 -313 -336 -350 0.61", "33 (6 O) 2.15 2.22 -113 -111 -118 -120 0.24", "34 (6 O) 2.08 2.43 -273 -272 -288 -290 0.83", "35 (5 O) 2.08 2.26 163 159 173 186 0.71", "36 (6 O) 2.07 2.57 172 172 180 184 0.94", "37 (5 O) 2.05 2.32 321 318 337 348 0.68", "38 (6 O) 2.12 2.40 -226 -224 -238 -245 0.41", "39 (6 O) 2.10 2.28 -164 -162 -173 -180 0.60", "40 (5 O) 2.12 2.25 191 190 201 203 0.32", "41 (5 O) 2.08 2.33 146 143 153 166 0.95", "42 (5 O) 2.11 2.30 233 230 244 268 0.96", "43 (5 O) 2.07 2.30 102 101 105 120 0.43", "44 (6 O) 2.12 2.37 229 227 241 260 0.49", "45 (5 O) 2.06 2.17 -144 -142 -154 -154 0.22", "46 (5 O) 2.10 2.18 -139 -139 -146 -154 0.29", "47 (5 O) 2.08 2.29 -278 -276 -293 -301 0.62"], "mean_size_of_C_Q_MHz": {"all": {"r²SCAN": 202, "LAK": 200, "HSE06": 213, "semicore r²SCAN": 221}, "the 25 with 5 O": {"r²SCAN": 224, "LAK": 221, "HSE06": 236, "semicore r²SCAN": 247}, "the 20 with 6 O": {"r²SCAN": 174, "LAK": 172, "HSE06": 184, "semicore r²SCAN": 189}}}, "⁶⁷Zn": {"columns": "the atom (and its neighbours), its shortest and longest bonds in Å, C_Q in MHz in r²SCAN, LAK, HSE06 and semicore r²SCAN, and η in r²SCAN", "rows": ["48 (4 O) 1.97 2.05 13.8 14.3 14.2 -15.0 0.96", "49 (4 O) 1.92 1.99 -8.3 -8.4 -8.6 -9.0 0.73", "50 (4 O) 1.88 2.08 22.3 22.9 22.9 22.8 0.29", "51 (5 O) 1.92 2.27 -24.9 -25.4 -25.7 -25.1 0.65", "52 (5 O) 1.92 2.34 -18.6 -18.9 -19.4 -19.0 0.22", "53 (4 O) 1.94 2.03 11.0 11.3 11.3 11.3 0.77", "54 (4 O) 1.93 2.03 16.8 17.1 17.2 17.8 0.90", "55 (4 O) 1.92 2.09 32.1 32.6 32.6 33.3 0.28", "56 (5 O) 1.99 2.27 14.2 14.7 14.3 14.4 0.32", "57 (4 O) 1.93 2.03 -15.7 -15.9 -16.2 -15.0 0.58", "58 (5 O) 1.90 2.48 46.3 47.3 46.6 47.8 0.61", "59 (4 O) 1.95 2.07 21.2 21.6 21.7 21.9 0.82", "60 (4 O) 1.89 2.02 21.4 21.8 21.8 21.6 0.51", "61 (4 O) 1.91 2.07 -23.6 -23.9 -24.6 -24.3 0.74", "62 (5 O) 1.98 2.40 -16.7 -17.1 -17.5 -18.0 0.73", "63 (5 O) 1.96 2.19 -18.2 -18.6 -19.0 -18.6 0.88", "64 (4 O) 1.93 2.05 20.9 21.4 21.4 21.8 0.89", "65 (4 O) 1.91 1.98 -12.2 -12.4 -12.8 -12.8 0.20", "66 (5 O) 2.01 2.39 -10.3 -10.6 -10.5 -11.1 0.88", "67 (4 O) 1.98 2.14 18.3 18.6 -18.6 -19.1 0.96", "68 (4 O) 1.94 2.08 18.1 18.6 18.6 18.2 0.97", "69 (4 O) 1.94 2.04 22.7 23.1 23.1 24.0 0.55", "70 (4 O) 1.89 2.06 24.5 25.0 25.2 25.2 0.41", "71 (5 O) 2.00 2.24 18.1 18.6 18.3 18.6 0.53"], "mean_size_of_C_Q_MHz": {"all": {"r²SCAN": 19.6, "LAK": 20.0, "HSE06": 20.1, "semicore r²SCAN": 20.2}, "the 16 with 4 O": {"r²SCAN": 18.9, "LAK": 19.3, "HSE06": 19.4, "semicore r²SCAN": 19.6}, "the 8 with 5 O": {"r²SCAN": 20.9, "LAK": 21.4, "HSE06": 21.4, "semicore r²SCAN": 21.6}}}, "¹⁷O": {"columns": "the atom (and its neighbours), its shortest and longest bonds in Å, C_Q in MHz in r²SCAN, LAK, HSE06 and semicore r²SCAN, and η in r²SCAN", "rows": ["72 (In3) 2.05 2.11 3.65 3.25 3.95 3.63 0.31", "73 (In4) 2.11 2.30 4.35 4.02 4.67 4.35 0.42", "74 (In4) 2.17 2.26 1.58 1.54 -1.68 1.58 0.97", "75 (In4) 2.08 2.31 -2.56 -2.38 -2.70 -2.55 0.43", "76 (InZn3) 1.97 2.11 2.18 2.06 2.26 2.16 0.71", "77 (In3) 2.07 2.11 5.20 4.75 5.51 5.18 0.31", "78 (In3) 2.11 2.24 -3.83 -3.63 -4.00 -3.82 0.33", "79 (In3Zn) 1.98 2.22 0.62 0.56 0.60 0.61 0.56", "80 (In2Zn) 1.98 2.15 3.91 3.63 4.13 3.89 0.44", "81 (In2Zn2) 1.89 2.21 -2.03 -2.03 -2.05 -2.01 0.73", "82 (In2Zn2) 2.07 2.32 -2.21 -2.08 -2.41 -2.22 0.64", "83 (In3Zn) 2.08 2.24 -3.28 -3.08 -3.47 -3.26 0.70", "84 (In3Zn) 2.02 2.43 1.86 1.69 1.97 1.87 0.85", "85 (In2Zn) 2.01 2.10 5.16 4.73 5.45 5.15 0.20", "86 (In2Zn) 1.93 2.14 5.75 5.28 6.03 5.73 0.45", "87 (In4) 2.08 2.32 3.49 3.23 3.66 3.48 0.47", "88 (In3Zn) 2.06 2.40 2.90 2.76 3.07 2.89 0.52", "89 (In3) 2.11 2.20 -1.73 -1.55 -1.88 -1.70 0.70", "90 (InZn3) 1.90 2.18 1.79 1.74 1.82 1.77 0.51", "91 (In4) 2.06 2.25 2.50 2.39 2.59 2.47 0.90", "92 (In2Zn) 2.07 2.10 -1.31 -1.14 1.48 -1.33 0.94", "93 (In4) 2.12 2.40 2.33 2.23 2.44 2.32 0.95", "94 (In2Zn2) 1.98 2.27 -2.60 2.44 -2.77 -2.60 0.97", "95 (In3) 2.08 2.16 5.08 4.60 5.43 5.08 0.67", "96 (In4) 2.07 2.24 1.99 1.89 2.09 1.98 0.14", "97 (In2Zn3) 1.95 2.64 1.84 1.74 1.90 1.82 0.80", "98 (In2Zn2) 2.04 2.11 2.05 1.96 2.20 2.04 0.88", "99 (In3Zn) 2.01 2.30 3.07 2.99 3.20 3.06 0.44", "100 (In2Zn2) 2.06 2.15 -1.48 -1.43 -1.52 -1.46 0.49", "101 (In2Zn2) 2.00 2.22 1.87 1.75 2.01 1.87 0.82", "102 (In2Zn2) 2.03 2.21 3.42 3.16 3.59 3.40 0.88", "103 (In3Zn) 2.01 2.23 2.26 2.16 2.28 2.24 0.15", "104 (InZn3) 1.99 2.14 5.49 5.20 5.70 5.48 0.17", "105 (In3) 2.08 2.18 4.49 4.25 4.71 4.48 0.30", "106 (In4) 2.15 2.28 1.68 1.57 1.75 1.67 0.52", "107 (In4) 2.15 2.37 3.71 3.43 3.88 3.69 0.47", "108 (In4) 2.11 2.28 1.95 1.81 2.08 1.94 0.76", "109 (In4) 2.08 2.23 1.60 1.50 1.66 1.60 0.25", "110 (In3Zn) 2.01 2.19 1.28 1.22 1.34 1.27 0.61", "111 (In2Zn2) 1.94 2.23 -2.97 -2.85 3.16 2.96 1.00", "112 (In4) 2.18 2.26 1.95 1.79 2.14 1.97 0.42", "113 (In3Zn) 2.04 2.30 3.09 2.85 3.26 3.08 0.62", "114 (In4Zn) 2.13 2.50 -1.57 -1.46 -1.70 -1.56 0.24", "115 (In3Zn) 1.92 2.29 3.40 3.29 3.47 3.38 0.83", "116 (In2Zn) 1.98 2.16 5.40 5.00 5.71 5.40 0.40", "117 (In3Zn) 1.94 2.22 -2.66 -2.53 -2.69 -2.64 0.03", "118 (In2Zn) 1.88 2.07 5.22 4.84 5.45 5.22 0.13", "119 (In3Zn) 2.01 2.26 1.20 1.18 1.17 1.19 0.73", "120 (In4) 2.12 2.38 -1.83 -1.81 -1.87 -1.82 0.88", "121 (In4) 2.14 2.22 -1.46 -1.47 -1.48 -1.46 0.57", "122 (In2Zn) 1.93 2.22 4.03 3.76 4.24 4.02 0.57", "123 (In2Zn2) 1.96 2.23 1.93 1.90 1.96 1.91 0.62", "124 (In2Zn) 1.92 2.09 5.28 4.95 5.56 5.28 0.42", "125 (In3Zn) 2.08 2.15 2.61 2.48 2.76 2.60 0.89", "126 (In3Zn) 2.05 2.27 3.64 3.39 3.89 3.64 0.84", "127 (In2Zn) 1.91 2.26 3.57 3.21 3.81 3.57 0.23", "128 (InZn3) 1.95 2.19 3.30 3.14 3.40 3.28 0.32", "129 (In4) 2.08 2.33 1.82 1.65 1.98 1.79 0.64", "130 (In3) 2.09 2.11 4.46 4.14 4.69 4.46 0.40", "131 (In4) 2.09 2.27 -2.56 -2.37 -2.73 -2.54 0.50", "132 (InZn3) 1.97 2.22 -1.87 -1.80 -1.99 -1.88 1.00", "133 (In3) 2.04 2.17 4.09 3.75 4.35 4.09 0.32", "134 (Zn4) 1.91 1.99 -1.09 -1.05 -1.14 -1.09 0.57", "135 (In2Zn2) 1.91 2.18 1.76 1.70 1.92 1.76 0.78", "136 (In2Zn2) 2.05 2.15 -1.80 -1.78 -1.83 -1.79 0.73", "137 (In3Zn) 2.04 2.41 4.32 3.94 4.63 4.32 0.42", "138 (In3Zn) 2.03 2.31 2.83 2.54 3.06 2.82 0.48", "139 (InZn3) 1.94 2.24 -2.31 2.15 -2.53 -2.29 0.96", "140 (In2Zn2) 2.00 2.19 -2.39 -2.25 -2.49 -2.36 0.92", "141 (In3Zn) 1.96 2.21 1.76 1.73 1.76 1.73 0.56", "142 (In2Zn) 1.92 2.06 4.60 4.21 4.85 4.60 0.20", "143 (In4) 2.13 2.29 -1.37 -1.32 -1.45 -1.37 0.80", "144 (In3Zn) 1.98 2.59 -2.21 -2.03 -2.41 -2.21 0.25", "145 (In3Zn) 2.07 2.15 -0.54 0.53 0.59 -0.53 0.97", "146 (In3Zn) 1.93 2.27 -2.66 -2.50 -2.81 -2.64 0.84", "147 (In3Zn) 1.97 2.27 -2.15 -2.04 -2.24 -2.15 0.64", "148 (InZn3) 1.95 2.18 2.96 2.80 3.02 2.95 0.84", "149 (In4) 2.11 2.28 1.79 1.68 1.91 1.78 0.77", "150 (In3Zn2) 2.11 2.39 1.87 1.80 1.89 1.86 0.22", "151 (In2Zn) 2.04 2.12 5.02 4.57 5.33 5.01 0.92", "152 (In4) 2.07 2.22 1.38 1.22 1.54 1.37 0.91", "153 (In3Zn) 2.05 2.57 -3.30 -2.99 -3.57 -3.30 0.44", "154 (In2Zn2) 1.96 2.33 1.66 1.56 1.67 1.63 0.90", "155 (In3) 2.08 2.14 5.46 4.96 5.75 5.44 0.70", "156 (In2Zn2) 1.99 2.22 2.08 1.88 2.25 2.08 0.86", "157 (In2Zn2) 1.98 2.15 -1.76 -1.65 -1.80 -1.74 0.09", "158 (In2Zn2) 1.95 2.29 1.53 1.58 1.51 1.51 0.77", "159 (In4) 2.07 2.25 0.51 0.51 0.50 0.50 0.34", "160 (In4Zn) 2.08 2.43 1.82 1.71 1.97 1.84 0.94", "161 (In2Zn) 1.89 2.16 3.42 3.22 3.60 3.42 0.27", "162 (In4) 2.20 2.33 -1.93 -1.80 -2.05 -1.93 0.36", "163 (In3) 2.05 2.17 5.12 4.77 5.40 5.11 0.25", "164 (InZn2) 1.92 2.08 4.17 3.89 4.39 4.16 0.62", "165 (InZn3) 1.92 2.18 -2.39 -2.29 2.50 -2.39 0.99", "166 (In2Zn) 2.04 2.18 3.80 3.63 3.95 3.79 0.79", "167 (In3Zn) 2.10 2.20 1.67 1.44 1.85 1.66 0.39"], "mean_size_of_C_Q_MHz": {"all": {"r²SCAN": 2.76, "LAK": 2.59, "HSE06": 2.91, "semicore r²SCAN": 2.76}, "the 24 with 3 metals": {"r²SCAN": 4.32, "LAK": 3.99, "HSE06": 4.57, "semicore r²SCAN": 4.32}, "the 68 with 4 metals": {"r²SCAN": 2.27, "LAK": 2.14, "HSE06": 2.39, "semicore r²SCAN": 2.26}, "the 4 with 5 metals": {"r²SCAN": 1.77, "LAK": 1.68, "HSE06": 1.87, "semicore r²SCAN": 1.77}}}, "run_times": ["r²SCAN ground state, with core levels and field gradients, in VASP (168 atoms): 707 s on 16 vCPUs (AMD EPYC).", "LAK ground state, with core levels and field gradients, in VASP (168 atoms): 789 s on 16 vCPUs (Intel Xeon).", "HSE06 ground state, with core levels and field gradients, in VASP (168 atoms): 2,720 s on 16 vCPUs (Intel Xeon).", "semicore r²SCAN ground state, with core levels and field gradients, in VASP (168 atoms): 2,256 s on 16 vCPUs (AMD EPYC)."]}